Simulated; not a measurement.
{"formula": "InCrO4Cl", "space_group": "C2/m", "property": "relaxed structure and formation energy", "method": {"name": "r²SCAN", "program": "dft", "known_error": "On oxides and halides in our tests, it missed measured formation enthalpies by 0.07 eV per atom and volumes by 1% on average. Its competing phases and elements may have used any of our builds. Put on one zero, their energies agreed within 0.13 meV per atom in nine of ten, but about one magnetic run in fifty ended in another state."}, "notes": ["A learned potential took the relaxation's first steps, and DFT finished it. No distortion of lower symmetry was looked for, except any that an order of spins or orbitals brings, so the crystal may be unstable against one.", "The hull is built from a list of measured and predicted phases of these elements, in the same method. Most of those were relaxed by a learned potential and then loosely by DFT, which in a few left the potential's cell as it was.", "In our tests the cohesive energies of 22 transition metals missed by 0.4 eV per atom on average, and a compound carries its elements' errors in proportion.", "A label such as O1 counts that element's sites, in the structure's order.", "Our list of phases has no other structure of this formula, so none was compared.", "In a chromate or an alkali metal's vanadate, the gap in r²SCAN can be too wide, as four were by 15 to 23% in our tests."], "structure": {"cell": {"a": 8.771, "b": 6.883, "c": 8.997, "beta": 116.46}, "sites": [["In", "4i", 0.0498, 0, 0.2244], ["Cr", "4i", 0.3103, 0, 0.6621], ["Cl", "4i", 0.2112, 0, 0.0533], ["O", "4i", 0.1307, 0, 0.6757], ["O", "4i", 0.2669, 0, 0.4647], ["O", "8j", 0.076, 0.3084, 0.2463]], "relaxed_in": "r²SCAN", "before_relaxation": {"source": "a calculated one from the Alexandria database", "space_group": "C2/m", "cell": {"a": 9.044, "b": 6.991, "c": 9.183, "beta": 117.73}, "sites": [["In", "4i", 0.0464, 0, 0.2221], ["Cr", "4i", 0.3088, 0, 0.6665], ["Cl", "4i", 0.2086, 0, 0.0587], ["O", "4i", 0.1344, 0, 0.6842], ["O", "4i", 0.2585, 0, 0.4671], ["O", "8j", 0.0755, 0.3082, 0.2431]]}}, "values": {"formation_energy_eV_per_atom": -1.712, "energy_above_hull_meV_per_atom": 0, "cohesive_energy_eV_per_atom": 4.36, "band_gap_eV": 2.61, "gap_is_direct": false, "least_direct_gap_eV": 2.71, "density_g_per_cm3": 3.64, "volume_Å3_per_atom": 17.37, "magnetic_order": "none", "dimensions_of_bonding": 3, "is_polar": false, "nearest_neighbours_Å": {"Cr–O": 1.63, "In–O": 2.13, "In–Cl": 2.51}, "neighbours": {"In": "4 O (2 at 2.13, 1 at 2.14 and 1 at 2.15 Å) and 2 Cl at 2.51 and 2.53 Å [InO₄Cl₂ octahedron, angles 84 to 97°]", "Cr": "4 O (1 at 1.63 and 3 at 1.64 Å) [CrO₄ tetrahedron]", "Cl": "2 In at 2.51 and 2.53 Å (96° apart)", "O1": "1 Cr at 1.63 Å and 1 In at 2.14 Å (Cr–O–In 162°)", "O2": "1 Cr at 1.64 Å and 1 In at 2.15 Å (Cr–O–In 140°)", "O3": "1 Cr at 1.64 Å and 1 In at 2.13 Å (Cr–O–In 150°)"}, "shortest_distances_of_other_pairs_Å": {"In–Cr": 3.56, "In–In": 3.73}, "lowest_mixture_of_other_formulas": [{"formula": "Cr5O12", "space_group": "Pbcn", "share_of_atoms": 0.486, "formation_energy_eV_per_atom": -1.969, "structure_is_from": "the Materials Project"}, {"formula": "InOCl", "space_group": "Pmmn", "share_of_atoms": 0.429, "formation_energy_eV_per_atom": -1.661, "structure_is_from": "the Materials Project"}, {"formula": "O2", "space_group": "C2/m", "share_of_atoms": 0.086, "formation_energy_eV_per_atom": -0.028, "structure_is_from": "the Materials Project"}], "energy_above_that_mixture_meV_per_atom": -41}, "notes_on_the_results": {"notes": ["Through its 2 Cl and 4 O, In shares an edge with 1 In, and corners with 4 Cr. Through its 4 O, Cr shares corners with 4 In.", "The formation energy is relative to tetragonal In, antiferromagnetic bcc Cr, Cl₂ molecules and O₂ molecules.", "No moments survive from a start with parallel spins.", "The band gap is indirect, from a point near k = (0.03, 0, 0.11) to a point near k = (0.72, 0, −0.59). The least direct gap lies at a point near k = (0.79, 0, −0.57). Here k is in the reciprocal axes of the conventional cell."]}, "run_times": {"relaxation_and_ground_state": ["The learned potential PET-OMat, first guess at the structure, which DFT may not use (14 atoms): 10 s on 4 vCPUs (Intel Xeon).", "r²SCAN single point (14 atoms, 48 k-points, spin-polarised): 18 s on 4 vCPUs (Intel Xeon).", "r²SCAN single point (14 atoms, 180 k-points): 14 s on 16 vCPUs (Intel Xeon).", "r²SCAN relaxation (14 atoms, 48 k-points, 7 steps): 13 s on 16 vCPUs (Intel Xeon).", "r²SCAN single point with band energies (14 atoms, 48 k-points, bands at 101 k-points): 13 s on 16 vCPUs (Intel Xeon).", "r²SCAN single point with band energies (14 atoms, 48 k-points, bands at 23 k-points): 13 s on 4 vCPUs (Intel Xeon).", "Together these used 13 vCPU-minutes."]}}